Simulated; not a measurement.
{"formula": "CsTl2BiI6", "space_group": "R3", "property": "electric field gradients and quadrupole couplings", "method": {"name": "r²SCAN+rVV10", "program": "dft", "known_error": "In our tests on 74 crystals, 83 quadrupole couplings of various elements lay typically 10% from the measured ones, and within 25% four times in five, though small ones can be far off."}, "notes": ["The gradients are for atoms at rest. Vzz is the tensor's principal value of largest size. A coupling is the size of eQVzz/h, for the isotope's tabulated quadrupole moment Q (Stone, IAEA, INDC(NDS)-0833, 2021, and for Bi arXiv:2503.19488). A site's number counts its element's sites in the structure's order. The gradients are calculated with harder PAW data than usual, which can change the gradients at elements other than Bi by about a tenth.", "Spin–orbit coupling is left out, which can move the gradients at and beside Tl, Bi and I. In our tests it moved some heavy elements' by next to nothing, and Bi's in Bi₂Se₃ by over half.", "The remaining notes are on the crystal's structure and ground state.", "Without spin–orbit coupling, the gap in r²SCAN+rVV10 of a compound of Pb, Bi or Po can be far wider than the real one, as it is in PbTe and Bi₂Te₃.", "With spin–orbit coupling a gap in r²SCAN+rVV10 is usually too narrow, so it needn't be nearer the real one than the gap without."], "values": {"sites": {"Cs": {"Vzz_1e21_V_per_m2": 2.87, "asymmetry": 0.0, "isotope": "133Cs", "quadrupole_coupling_size_MHz": 0.238, "highest_NQR_line_MHz": 0.051}, "Tl1": {"Vzz_1e21_V_per_m2": 1.66, "asymmetry": 0.0}, "Tl2": {"Vzz_1e21_V_per_m2": 0.055, "asymmetry": 0.0}, "Bi": {"Vzz_1e21_V_per_m2": -1.37, "asymmetry": 0.0, "Vzz_axis": "along c", "isotope": "209Bi", "quadrupole_coupling_size_MHz": 14.0, "highest_NQR_line_MHz": 2.34}, "I1": {"Vzz_1e21_V_per_m2": 36.8, "asymmetry": 0.36, "isotope": "127I", "quadrupole_coupling_size_MHz": 612, "highest_NQR_line_MHz": 179}, "I2": {"Vzz_1e21_V_per_m2": 29.9, "asymmetry": 0.58, "isotope": "127I", "quadrupole_coupling_size_MHz": 497, "highest_NQR_line_MHz": 141}}}, "structure": {"cell": {"a": 8.591, "c": 22.922}, "sites": [["Cs", "3a", 0, 0, 0], ["Tl", "3a", 0, 0, 0.1853], ["Tl", "3a", 0, 0, 0.7112], ["Bi", "3a", 0, 0, 0.5207], ["I", "9b", 0.0407, 0.3737, 0.1093], ["I", "9b", 0.0804, 0.7243, 0.2703]], "relaxed_in": "r²SCAN+rVV10", "starting_structure": "a calculated one from the Alexandria database"}, "ground_state": {"method": "r²SCAN+rVV10", "program": "dft", "energy_above_hull_meV_per_atom": 74, "magnetic_order": "none"}, "notes_on_the_results": {"notes": ["By Löwdin's projections, Bi's p orbital along the axis of Vzz holds 0.76 electrons, and the two across it 0.75 each on average. These counts move charge from anions to cations, so they compare only between sites with like neighbours, and to about 0.03 electron. In our tests an imbalance of under 0.2 electron followed the gradient poorly."]}, "run_times": {"this_property": ["r²SCAN+rVV10 single point with electric field gradients (10 atoms, 98 k-points, 800 eV cutoff): 4.3 min on 4 vCPUs (Intel Xeon).", "r²SCAN+rVV10 single point (10 atoms, 98 k-points): 1.8 min on 4 vCPUs (Intel Xeon).", "Together these used 24 vCPU-minutes."]}}